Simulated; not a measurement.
{"material": "amorphous Si₅₇Sr₃₅Al₈ oxynitride with 36% N", "nominal_atomic_percent": {"Al": 3.38, "N": 20.77, "O": 36.93, "Si": 24.11, "Sr": 14.8}, "how_its_cells_were_made": "The learned potential PET-MAD-S 1.6 cooled 6 melts of about 101 atoms (starting temperature 3800 to 4300 K) at 83 to 94 K/ps, with its pressure corrected to DFT's, to 45% of their starting temperature, and then to 300 K in a few ps. VASP, in r²SCAN+rVV10 without spin, then relaxed each glass's atoms and volume at 0 K. Springs kept the hot anions from pairing. So fast a quench leaves more disorder than a real glass has, and the composition may really crystallise or unmix.", "cell": "Number 1 of 6. One cell's values scatter about the glass's.", "atoms_in_the_cell": {"Al": 3, "N": 21, "O": 38, "Si": 25, "Sr": 15}, "structure": {"method": "A learned potential's quench, last relaxed in r²SCAN+rVV10 by our DFT code.", "cubic_cell_side_angstrom": 11.265, "positions_angstrom": {"Al": [[3.55, 11.2, 8.23], [8.65, 3.39, 7.07], [10.71, 0.72, 7.66]], "N": [[3.4, 11.22, 3.83], [6.21, 3.75, 3.75], [1.1, 3.07, 7.08], [9.06, 10.9, 5.24], [8.58, 4.25, 5.39], [5.96, 11.2, 0.18], [7.3, 9.67, 9.79], [2.65, 7.0, 4.35], [5.9, 1.0, 8.8], [10.86, 5.67, 10.53], [6.51, 8.64, 1.21], [10.58, 8.6, 5.75], [2.8, 1.51, 9.04], [2.18, 6.62, 1.61], [10.95, 1.93, 4.4], [0.23, 1.31, 9.23], [2.44, 6.25, 9.99], [9.5, 1.81, 6.77], [5.22, 1.56, 5.3], [0.32, 5.76, 8.03], [9.21, 7.34, 9.02]], "O": [[11.25, 4.79, 5.49], [3.34, 4.47, 0.74], [4.64, 6.79, 0.18], [1.51, 1.57, 2.46], [9.16, 4.48, 8.4], [2.5, 7.89, 6.94], [10.24, 1.68, 1.62], [8.25, 1.9, 4.12], [8.46, 10.53, 1.01], [8.06, 9.17, 7.19], [10.19, 8.7, 2.96], [0.79, 0.57, 6.41], [2.44, 5.19, 6.34], [6.28, 3.71, 0.93], [2.27, 2.34, 4.82], [8.15, 8.1, 4.53], [6.99, 2.98, 7.44], [9.96, 6.4, 4.08], [8.25, 4.25, 2.6], [1.98, 10.35, 8.78], [0.22, 3.91, 2.43], [10.21, 10.33, 7.78], [5.47, 3.68, 9.33], [1.81, 11.23, 0.04], [4.32, 8.03, 2.5], [10.71, 8.35, 11.04], [1.92, 9.11, 2.67], [6.56, 7.39, 8.44], [4.58, 6.34, 6.44], [3.72, 10.92, 6.53], [9.37, 6.32, 6.63], [1.29, 3.78, 9.64], [6.13, 6.08, 2.24], [5.75, 10.19, 5.02], [3.97, 2.44, 2.92], [8.66, 6.53, 0.35], [7.87, 2.64, 10.04], [4.59, 10.1, 9.19]], "Si": [[0.94, 4.76, 6.79], [1.61, 0.34, 9.77], [9.83, 5.95, 8.15], [6.63, 4.56, 2.22], [11.26, 2.34, 2.69], [2.71, 1.41, 3.52], [9.83, 7.06, 10.64], [7.8, 8.42, 8.68], [6.61, 2.53, 9.01], [9.76, 8.05, 4.36], [1.42, 2.47, 8.66], [4.5, 11.22, 5.13], [7.95, 3.51, 4.06], [3.06, 6.0, 0.3], [5.94, 10.89, 9.76], [9.51, 1.25, 5.12], [5.19, 2.49, 4.0], [3.05, 6.73, 5.94], [5.47, 7.42, 1.5], [2.68, 7.68, 2.81], [7.16, 9.87, 0.29], [9.52, 9.72, 6.4], [1.01, 5.46, 9.65], [0.88, 2.01, 5.68], [9.76, 5.44, 5.34]], "Sr": [[10.86, 6.37, 1.86], [0.5, 8.47, 8.41], [7.81, 1.61, 0.99], [3.73, 10.21, 1.37], [7.66, 9.94, 3.27], [1.62, 9.54, 5.11], [6.92, 5.5, 10.29], [4.21, 2.55, 11.1], [6.34, 7.84, 5.87], [11.01, 10.18, 1.29], [10.25, 3.23, 10.68], [2.43, 4.63, 3.07], [4.57, 3.87, 7.07], [4.13, 7.7, 8.83], [7.07, 0.41, 6.69]]}}, "density": {"method": "The volume that VASP's r²SCAN+rVV10 gave after the learned potential's quench.", "known_error": "It was 4% from the measured density (root mean square) in 45 oxide glasses and dense films.", "g_per_cm3": 3.48}, "thermal_conductivity": {"method": "Calculated by the harmonic theory of Allen and Feldman, in r²SCAN+rVV10 without spin, by our plane-wave PAW DFT code. That relaxed the cell's atoms again at its volume, to 0.003 eV/Å, and found its force constants by perturbation theory, at 500 eV and Γ. They were interpolated to 4×4×4 wavevectors, with the long-ranged forces of the Born charges. A mode's diffusivity sums its couplings to the others by the heat flux, and we gave that sum's delta function a Gaussian's standard deviation of 1.3 meV, which is four spacings of the lower half of the modes. The modes have Bose–Einstein statistics, and the structure is frozen at every temperature. Anharmonicity, the long free paths of sound waves, any electrons' heat and a film's interfaces are left out.", "known_error": "It usually reads low, and it failed its check on films. For about 55 bulk oxide glasses at room temperature, it gave a median 0.8 of the measured value, and 0.65 to 1.1 for eight in ten. About a quarter of those were measured as diffusivities, which we multiplied by our own heat capacities. For 19 oxide and nitride films the median was 0.8 too, but that range was 0.5 to 1.6, and it predicted the changes between one laboratory's films no better than assuming none. In–Zn and In–Ga–Zn oxides read 0.45 to 0.75, and no oxide of Hf or Zr could be checked. Other temperatures are nearly unchecked, and the cold values can be much lower still, as Si₃N₄'s was at 100 K.", "at_300_k_w_per_m_k": 0.684, "along_x_y_and_z_at_300_k_w_per_m_k": [0.737, 0.693, 0.622], "by_temperature_w_per_m_k": {"100 K": 0.372, "150 K": 0.493, "200 K": 0.577, "250 K": 0.638, "300 K": 0.684, "400 K": 0.746, "500 K": 0.785, "600 K": 0.809}}, "dielectric_response": {"method": "Perturbation theory in r²SCAN+rVV10 by our DFT code, on a shifted 2×2×2 mesh, with the ions' part from the harmonic modes at Γ. One soft mode can dominate that part in a cell.", "known_error": "These weren't themselves checked against measurements. In 356 oxide cells both constants were a median 2% above those of a method in VASP, whose static constant erred by about 25% against measured oxides. That one was 1.6 to 1.8 times too high for five of nine films with much La or Zr, and only 0.4 to 0.6 of the four highest measured constants, those of Nb₂O₅, SrTa₂O₆, LaLuO₃ and a bismuth borate.", "electronic_dielectric_constant": 3.11, "static_dielectric_constant": 10.3, "mean_born_charges_e": {"Al": 2.63, "N": -2.21, "O": -1.91, "Si": 2.97, "Sr": 2.47}}, "run_times": ["r²SCAN+rVV10 relaxation, perturbation theory with a field and Allen–Feldman sums in our DFT code (102 atoms): 494 s on 16 vCPUs (AMD EPYC)."]}